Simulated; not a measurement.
{"formula": "LaIr4In2Ge4", "space_group": "I-42m", "property": "optical response and colour of a metal", "method": {"name": "r²SCAN", "program": "dft", "known_error": "In our tests on 21 metals, its reflectance near 633 nm missed the measured one by 4 percentage points in the median, but by 19 to 28 in copper, TiN and AuAl₂, and in an earlier test by 38 in VN."}, "notes": ["The spectrum is that of independent particles, without local fields or spin–orbit coupling. The free electrons' damping isn't calculated, but taken as 0.1 eV. The transitions between bands are smeared by 0.1 eV, and their lifetimes, which would smooth peaks and dips, are left out.", "A reflectance is a flat surface's at normal incidence, and the colour is that of its mirror reflection in daylight. They and ε are means over polarisations. The film is free-standing and has that mean ε, and the sunlight is AM1.5G. The sphere is far smaller than the wavelength, and a value for a range is a mean over photon energy.", "r²SCAN misplaces the f levels of La, so the transitions from or to them are unreliable.", "The lowest plasmon is taken as the first energy at which ε₁ rises through zero with an ε₂ under 2, or under 5 if that zero is sharp. The strongest peak of energy loss can lie far higher. Over 8 eV ε₁ often grazes zero, so the plasmon can be many eV wide, and another zero could have counted. Its energy hasn't been tested against measurement."], "values": {"unscreened_plasma_energy_of_free_electrons_eV": 2.32, "least_unscreened_plasma_energy_over_polarisations_eV": 1.43, "polarisation_of_plasmon_and_onset": "across c", "lowest_plasmon_eV": 16.35, "interband_onset_eV": null, "reflectance_percent": {"450 nm": 47, "550 nm": 49, "633 nm": 43, "650 nm": 42}, "permittivity_at_633_nm": {"ε1": 18, "ε2": 10}, "interband_ε2": {"0.5 eV": 3.7, "0.75 eV": 2.8, "1 eV": 5.4, "1.25 eV": 8.9, "1.5 eV": 11, "2 eV": 10, "3 eV": 20, "5 eV": 11}, "colour_CIELAB": {"L*": 75, "a*": -6, "b*": 0, "C*": 6}, "sunlight_absorbed_by_an_opaque_piece_percent": 56, "daylight_through_a_10_nm_film_percent": 22, "width_of_hyperbolic_range_eV": 0.12, "absorption_of_a_small_sphere_in_water_um2_per_um3": {"400 to 700 nm": 7.1, "700 to 1350 nm": 2.4}, "mean_interband_ε2_from_800_to_2500_nm": 6.1}, "structure": {"cell": {"a": 6.959, "c": 8.717}, "sites": [["La", "2a", 0, 0, 0], ["Ir", "8i", 0.1665, 0.1665, 0.4], ["In", "4c", 0, 0.5, 0], ["Ge", "8i", 0.1782, 0.1782, 0.6909]], "relaxed_in": "r²SCAN", "starting_structure": "a calculated one, made by putting other elements into a structure from the Materials Project or the Crystallography Open Database and relaxing it with the learned potential PET-OMat"}, "ground_state": {"method": "r²SCAN", "program": "dft", "energy_above_hull_meV_per_atom": 0, "magnetic_order": "none"}, "notes_on_the_results": {"notes": ["The free electrons' plasma energy is 2.32 eV (2.7 across c and 1.4 along c). The plasmon is given for light polarised across c, where the crystal conducts best. That polarisation's ε₁ first rises through zero at 0.60 eV, but with an ε₂ of 6.2 that is too damped to count as a plasmon. The lowest zero that is sharp, or has little loss, is the plasmon at 16.35 eV.", "Up to 8 eV, the mean ε₂ of the transitions between bands has a local peak of 23 at 2.4 eV. For light polarised across c, the ε₂ of the transitions between bands is already over 1 at 0.3 eV, the lowest energy that is looked at, so no onset is given. A clear window, in which it stays under 1 just above the plasmon, is looked for only where the plasmon lies under 5 eV.", "Between 0.5 and 5 eV, a small sphere of it in water absorbs with its most prominent peak at 0.58 eV, where its cross-section for each volume is 5.8 μm² per μm³ and ε is −1.9 + 6.9i for the polarisation that absorbs most. By 5 eV that cross-section has risen further, to 46. The sphere's plasmon needs ε₁ near −3.5 and a small ε₂.", "From 0.36 eV to 0.48 eV the crystal is hyperbolic: ε₁ is negative for one polarisation and positive for another, and in both larger in size than ε₂. The loss matters least at 0.37 eV, where ε is −30 + 24i across c and 5.8 + 4.2i along c. Its lower end is set by the positive ε₁, and just beyond it ε is 4.2 + 4.8i along c. Its upper end is set by the negative ε₁, and just beyond it ε is −11 + 11i across c."]}, "run_times": {"this_property": ["r²SCAN single point with independent-particle optics (11 atoms, 7×7×7 k-mesh, 176 bands, k·p interpolation between the k-points): 1.8 min on 4 vCPUs (AMD EPYC)."]}}